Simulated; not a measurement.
{"formula": "Sb2S3", "space_group": "Pnma", "property": "the optical frequencies, with the atoms that move in each", "method": {"name": "lattice dynamics at Γ, starting from the crystal as relaxed in revPBE", "program": "our DFT code", "run_in": "revPBE", "as_run": ["Our DFT code calculated the vibrations at Γ by perturbation theory in revPBE, for the relaxed crystal."], "in_general": "The harmonic frequencies at the zone centre of the primitive cell are calculated in the ground state's own method and magnetic order, for a metal or an insulator. They leave out the longitudinal shift, anharmonicity and the rest of the zone, so they can't show that a crystal is stable. Against 15 or more crystals' measurements, r²SCAN's and HSE06's highest frequency was typically 2 or 3% off, more if soft. Our DFT code gives the force constants, or VASP the forces on displaced atoms, from which our own scripts take them. The scripts impose the crystal's symmetry and the acoustic sum rule, and find the modes."}, "notes": ["Our DFT code calculated the vibrations at Γ by perturbation theory in revPBE, for the relaxed crystal."], "caution": "Some of these results are doubtful; see the notes after them.", "values": {"lowest_optical_vibration_at_Γ_in_cm⁻¹": -4, "highest_vibration_at_Γ_without_the_longitudinal_shift_in_cm⁻¹": 343}, "structure": {"cell": {"a": 15.58, "b": 3.888, "c": 11.357}, "sites": [["Sb", "4c", 0.035, 0.25, 0.164], ["Sb", "4c", 0.392, 0.25, 0.9621], ["S", "4c", 0.036, 0.25, 0.6252], ["S", "4c", 0.1591, 0.25, 0.3129], ["S", "4c", 0.3963, 0.25, 0.5517]], "relaxed_in": "revPBE", "starting_structure": "a measured one from the Crystallography Open Database"}, "notes_on_the_results": {"notes": ["Optical vibrations at Γ in cm⁻¹, each with the element that has the largest share of its kinetic energy: 4i (72% Sb), 7 (72% Sb), 8 (72% Sb), 33 (81% Sb), 33 (81% Sb), 41 (66% Sb), 41 (66% Sb), 44 (96% Sb), 44 (96% Sb), 47 (92% Sb), 47 (92% Sb), 56 (88% Sb), 56 (88% Sb), 62 (80% Sb), 64 (79% Sb), 70 (69% Sb), 71 (70% Sb), 100 (80% Sb), 102 (80% Sb), 106 (78% S), 106 (76% Sb), 106 (78% S), 106 (76% Sb), 114 (67% S), 114 (67% S), 137 (90% S), 137 (89% S), 165 (94% S), 165 (94% S), 169 (100% S), 169 (100% S), 185 (100% S), 185 (100% S), 186 (94% S), 186 (94% S), 196 (88% S), 198 (89% S), 210 (86% S), 210 (86% S), 215 (89% S), 215 (89% S), 230 (88% S), 230 (89% S), 245 (83% S), 247 (83% S), 252 (77% S), 252 (79% S), 279 (89% S), 281 (89% S), 292 (78% S), 295 (78% S), 307 (81% S), 308 (80% S), 317 (84% S), 317 (83% S), 341 (78% S), 343 (78% S). In a polar crystal these are the transverse frequencies.", "The lowest frequency is too near zero to tell whether the crystal would distort, since for such a vibration a real one under 20 cm⁻¹ can't be told from an imaginary one.", "By site, the lowest vibration's kinetic energy is 36% Sb2 and 36% Sb1.", "With an imaginary vibration, no element's frequency in step with its copies is given, nor the root mean square of all."], "on_the_method": {"caveats": ["The lowest frequency is too near zero to tell whether the crystal would distort, since for such a vibration a real one under 20 cm⁻¹ can't be told from an imaginary one.", "Its layers, chains or molecules are all but unbound in this functional, so its volume probably depends on where the relaxation stopped."]}}, "run_times": {"this_calculation": ["Our DFT code, revPBE DFPT Γ-point phonons with their ground state, 2 runs (20 atoms): 9.2 min (32 k-points) and 29 min (162 k-points) on 16 vCPUs (Intel Xeon)."]}}